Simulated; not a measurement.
{"material": "amorphous B₀.₈Ta₀.₂O₁.₇ on Ga₂AsP", "family": "amorphous insulators on silicon, germanium and other cubic channels", "design": {"channel": "Ga2AsP", "host": "B", "guest": "Ta", "share": 0.2, "nitrogen": 0}, "what": "one cell of amorphous B₀.₈Ta₀.₂O₁.₇", "formula": "Ta9B35O75", "method": "Quenched from the melt with the learned potential PET-MAD, which also gave the vibrations, and relaxed with its cell in r²SCAN (our DFT code). The gap with vibrations is from one snapshot, so its difference from the gap at rest is noisy. A gap is at Γ. It passes over one filled level for every 20 anions, and up to as many empty ones that are spread over fewer than ten atoms. The optical permittivity is from r²SCAN in VASP.", "check_against_measurements": {"summary": "This method failed its check, against internal photoemission from one group on 12 channels and photoemission from seven groups on silicon. Between channels, a change in the insulator's conduction edge over the channel's valence edge was 0.68 eV off (root mean square), where 0.5 was allowed and predicting no change gives 0.70. A change of insulator was 0.69 eV off for electrons, against 0.64, and 0.87 for holes, against 0.92. Without silica, both were about twice as far off as predicting no change. Against internal photoemission, the conduction edges of insulators other than silica lay 0.5 eV too low on silicon, on average, and 0.5 eV too high on germanium. Barriers for holes were 0.7 eV too high on average, and Al₂O₃'s and HfO₂'s on silicon 0.9 to 2.3 eV too high. Nine of the alloy channels weren't compared, SiGe among them. The channel's gap, which the barrier for electrons subtracts, is unchecked, as are the density, the permittivity and the bonds.", "properties": {}}, "caveats": ["By our own rule, a cell is partly crystallised if its cations' strongest Bragg peak is over half a perfect crystal's. Glassy ones have 0.15 to 0.4 of it, and some lie between.", "The hybrid's gaps of these glasses can miss those of real films by about 2 eV either way. Silica's is 9.9 eV against a measured 8.9 (Afanas'ev and Stesmans, 2000)."], "quench_ps": 14.1, "partly_crystallised": false, "density_g_cm3": 3.035, "optical_permittivity_zz": 2.446, "gap_ev": {"r2scan": 4.531, "hse06": 5.733, "dielectric_dependent_pbe0": 8.122, "dielectric_dependent_pbe0_with_vibrations": 7.486}, "cations": {"B": {"anions_around": 3.029, "median_bond_angstrom": 1.365}, "Ta": {"anions_around": 5.556, "median_bond_angstrom": 1.926}}, "largest_force_left_ev_angstrom": 0.051, "structure_from_learned_potential": {"lattice_angstrom": [[12.008, 0.0, 0.0], [0.0, 12.008, 0.0], [0.0, 0.0, 12.008]], "sites_fractional": [["O", 0.9994, 0.9086, 0.8408], ["B", 0.4884, 0.5478, 0.3628], ["Ta", 0.8532, 0.6413, 0.1177], ["B", 0.195, 0.5718, 0.9956], ["Ta", 0.9603, 0.9208, 0.9913], ["O", 0.1572, 0.7669, 0.7342], ["O", 0.7523, 0.169, 0.5769], ["O", 0.519, 0.8494, 0.7768], ["O", 0.6342, 0.5616, 0.6738], ["B", 0.6671, 0.9272, 0.3071], ["O", 0.5493, 0.5018, 0.8431], ["B", 0.0604, 0.5349, 0.8463], ["O", 0.2329, 0.092, 0.0079], ["O", 0.0016, 0.6418, 0.1775], ["B", 0.2097, 0.4822, 0.3351], ["B", 0.785, 0.3305, 0.9575], ["O", 0.5881, 0.1021, 0.9883], ["B", 0.9233, 0.4492, 0.6107], ["O", 0.44, 0.5858, 0.9794], ["B", 0.3674, 0.6671, 0.0008], ["O", 0.2585, 0.6273, 0.6436], ["O", 0.6945, 0.0324, 0.3481], ["O", 0.2588, 0.6623, 0.0287], ["O", 0.8205, 0.3781, 0.861], ["O", 0.426, 0.2739, 0.2885], ["O", 0.9649, 0.5779, 0.7985], ["B", 0.192, 0.9919, 0.9818], ["O", 0.3896, 0.9249, 0.1299], ["Ta", 0.6363, 0.7364, 0.2496], ["O", 0.9218, 0.9765, 0.4687], ["O", 0.717, 0.6496, 0.5135], ["O", 0.6855, 0.2735, 0.9639], ["B", 0.4336, 0.8237, 0.1097], ["O", 0.8718, 0.045, 0.0219], ["O", 0.439, 0.9986, 0.9161], ["O", 0.8368, 0.3954, 0.6637], ["O", 0.4465, 0.5667, 0.4662], ["O", 0.3146, 0.9245, 0.7036], ["B", 0.3402, 0.0125, 0.4143], ["Ta", 0.1245, 0.9209, 0.7402], ["O", 0.8308, 0.4909, 0.1624], ["O", 0.3864, 0.4065, 0.9081], ["Ta", 0.8657, 0.6544, 0.4461], ["B", 0.1082, 0.3847, 0.7037], ["B", 0.8564, 0.3816, 0.1508], ["O", 0.9141, 0.785, 0.5195], ["B", 0.249, 0.6992, 0.7284], ["B", 0.5415, 0.5259, 0.7312], ["Ta", 0.3328, 0.5102, 0.5627], ["O", 0.4102, 0.182, 0.9789], ["O", 0.365, 0.3482, 0.5388], ["O", 0.2584, 0.2019, 0.635], ["O", 0.2309, 0.4677, 0.0174], ["B", 0.2835, 0.3087, 0.6056], ["O", 0.7402, 0.8897, 0.7908], ["O", 0.0367, 0.9109, 0.6111], ["B", 0.6742, 0.6496, 0.6161], ["B", 0.7502, 0.7805, 0.7639], ["O", 0.4504, 0.4645, 0.296], ["O", 0.6812, 0.7539, 0.6734], ["O", 0.8668, 0.1837, 0.3801], ["O", 0.9053, 0.1302, 0.1958], ["B", 0.9581, 0.8889, 0.5327], ["B", 0.8345, 0.1092, 0.1108], ["O", 0.7194, 0.9525, 0.5566], ["B", 0.3851, 0.9871, 0.2248], ["B", 0.8851, 0.2136, 0.2731], ["O", 0.3469, 0.9437, 0.3228], ["O", 0.3302, 0.7185, 0.8081], ["O", 0.9021, 0.8002, 0.0582], ["O", 0.6837, 0.8946, 0.2009], ["O", 0.137, 0.5296, 0.2613], ["O", 0.5716, 0.6135, 0.3219], ["Ta", 0.626, 0.9371, 0.6776], ["O", 0.0055, 0.6326, 0.3716], ["B", 0.3999, 0.167, 0.3046], ["B", 0.163, 0.1852, 0.699], ["O", 0.3066, 0.9684, 0.5134], ["O", 0.714, 0.2649, 0.7447], ["O", 0.1419, 0.077, 0.7317], ["O", 0.1029, 0.9515, 0.0455], ["O", 0.0308, 0.4271, 0.6245], ["B", 0.3711, 0.9521, 0.605], ["O", 0.0931, 0.2668, 0.7279], ["B", 0.7925, 0.348, 0.7539], ["B", 0.7016, 0.1759, 0.6791], ["O", 0.8931, 0.5252, 0.5292], ["B", 0.0505, 0.6024, 0.2723], ["O", 0.7301, 0.1503, 0.1111], ["B", 0.8829, 0.627, 0.8586], ["O", 0.4838, 0.9582, 0.5997], ["O", 0.4906, 0.7602, 0.1791], ["O", 0.8665, 0.6, 0.9675], ["O", 0.7976, 0.6824, 0.3004], ["B", 0.4562, 0.4963, 0.9092], ["O", 0.2223, 0.3972, 0.6487], ["O", 0.2233, 0.9271, 0.8923], ["B", 0.4792, 0.094, 0.9621], ["O", 0.1163, 0.4481, 0.8061], ["O", 0.4154, 0.0957, 0.2157], ["O", 0.2296, 0.5211, 0.4385], ["O", 0.884, 0.3234, 0.2448], ["Ta", 0.3869, 0.8669, 0.8458], ["O", 0.3629, 0.1238, 0.4042], ["O", 0.4097, 0.7814, 0.0004], ["B", 0.2972, 0.1835, 0.9834], ["O", 0.6386, 0.0877, 0.7183], ["O", 0.8185, 0.7053, 0.8086], ["B", 0.3786, 0.3763, 0.2998], ["O", 0.7025, 0.6874, 0.1122], ["O", 0.4432, 0.5123, 0.6802], ["O", 0.6271, 0.8435, 0.3744], ["B", 0.6653, 0.1773, 0.0208], ["O", 0.8555, 0.3334, 0.0477], ["Ta", 0.7939, 0.0676, 0.4628], ["B", 0.2878, 0.3869, 0.9638], ["O", 0.1016, 0.5946, 0.9366], ["O", 0.2444, 0.2819, 0.9726], ["O", 0.2662, 0.3887, 0.297]]}, "structure_after_r2scan": {"lattice_angstrom": [[12.004, -0.253, 0.046], [-0.253, 12.165, 0.343], [0.046, 0.343, 12.03]], "sites_fractional": [["O", 0.998, 0.9017, 0.8478], ["B", 0.4908, 0.5454, 0.377], ["Ta", 0.8469, 0.6381, 0.1131], ["B", 0.192, 0.5634, 0.9985], ["Ta", 0.9603, 0.9217, 0.9969], ["O", 0.1586, 0.769, 0.7402], ["O", 0.7663, 0.162, 0.5694], ["O", 0.5216, 0.8569, 0.7915], ["O", 0.626, 0.5534, 0.6639], ["B", 0.6855, 0.9223, 0.3046], ["O", 0.5447, 0.5258, 0.8466], ["B", 0.0567, 0.5267, 0.8483], ["O", 0.2383, 0.0899, 0.9993], ["O", 0.9944, 0.6236, 0.1713], ["B", 0.2105, 0.4972, 0.3436], ["B", 0.7788, 0.3318, 0.9458], ["O", 0.5848, 0.0954, 0.9972], ["B", 0.9241, 0.4477, 0.6013], ["O", 0.4396, 0.5966, 0.9882], ["B", 0.3631, 0.6693, 0.0109], ["O", 0.2587, 0.6338, 0.6547], ["O", 0.7134, 0.0262, 0.3415], ["O", 0.2539, 0.6532, 0.0351], ["O", 0.8127, 0.3797, 0.8453], ["O", 0.4001, 0.2784, 0.2745], ["O", 0.9646, 0.5716, 0.7988], ["B", 0.1937, 0.9907, 0.9808], ["O", 0.39, 0.9262, 0.1371], ["Ta", 0.6421, 0.7362, 0.2512], ["O", 0.9333, 0.9788, 0.4677], ["O", 0.7334, 0.6517, 0.5197], ["O", 0.681, 0.2684, 0.9558], ["B", 0.4326, 0.8274, 0.1187], ["O", 0.8784, 0.0455, 0.021], ["O", 0.434, 0.002, 0.9179], ["O", 0.8294, 0.3971, 0.6482], ["O", 0.4374, 0.5752, 0.47], ["O", 0.3187, 0.9276, 0.7093], ["B", 0.3381, 0.0121, 0.4154], ["Ta", 0.1227, 0.9187, 0.746], ["O", 0.8085, 0.4873, 0.1491], ["O", 0.3861, 0.42, 0.9187], ["Ta", 0.8762, 0.6584, 0.4403], ["B", 0.1002, 0.3802, 0.7117], ["B", 0.8438, 0.3837, 0.138], ["O", 0.9271, 0.7861, 0.5122], ["B", 0.2494, 0.7038, 0.737], ["B", 0.5345, 0.5298, 0.7327], ["Ta", 0.323, 0.5192, 0.5725], ["O", 0.4163, 0.1851, 0.9683], ["O", 0.3557, 0.3615, 0.5425], ["O", 0.2477, 0.2082, 0.6371], ["O", 0.224, 0.46, 0.024], ["B", 0.2754, 0.3161, 0.6111], ["O", 0.7438, 0.8722, 0.7833], ["O", 0.0379, 0.9097, 0.6165], ["B", 0.6739, 0.6456, 0.6141], ["B", 0.7468, 0.7674, 0.7532], ["O", 0.4669, 0.4492, 0.3273], ["O", 0.6658, 0.7454, 0.6711], ["O", 0.8824, 0.1825, 0.3692], ["O", 0.9144, 0.1399, 0.184], ["B", 0.9661, 0.889, 0.5319], ["B", 0.8424, 0.1114, 0.1034], ["O", 0.7276, 0.9489, 0.5537], ["B", 0.38, 0.9898, 0.2262], ["B", 0.8911, 0.2172, 0.2603], ["O", 0.35, 0.9438, 0.3292], ["O", 0.3293, 0.7223, 0.8166], ["O", 0.9039, 0.801, 0.0722], ["O", 0.7034, 0.892, 0.1997], ["O", 0.1419, 0.5438, 0.2653], ["O", 0.5736, 0.6127, 0.3296], ["Ta", 0.6294, 0.9271, 0.6732], ["O", 0.0153, 0.6569, 0.3599], ["B", 0.382, 0.1705, 0.2946], ["B", 0.154, 0.1844, 0.704], ["O", 0.3079, 0.9678, 0.5185], ["O", 0.727, 0.2467, 0.7386], ["O", 0.1356, 0.0747, 0.7375], ["O", 0.1037, 0.951, 0.0486], ["O", 0.0278, 0.4244, 0.6284], ["B", 0.3745, 0.9468, 0.607], ["O", 0.0847, 0.261, 0.735], ["B", 0.7914, 0.3422, 0.7416], ["B", 0.7145, 0.1633, 0.6707], ["O", 0.9068, 0.5232, 0.5124], ["B", 0.0524, 0.6092, 0.2679], ["O", 0.7375, 0.1466, 0.1032], ["B", 0.8834, 0.6261, 0.8484], ["O", 0.4871, 0.9433, 0.5966], ["O", 0.4968, 0.7687, 0.1859], ["O", 0.8646, 0.6174, 0.9603], ["O", 0.8012, 0.6782, 0.2975], ["B", 0.4539, 0.5127, 0.9172], ["O", 0.2176, 0.399, 0.6601], ["O", 0.2214, 0.9249, 0.8958], ["B", 0.4786, 0.0948, 0.9609], ["O", 0.1042, 0.4374, 0.8136], ["O", 0.396, 0.1012, 0.2083], ["O", 0.2197, 0.5292, 0.4489], ["O", 0.8766, 0.3254, 0.2315], ["Ta", 0.3862, 0.8705, 0.8531], ["O", 0.3526, 0.1237, 0.3984], ["O", 0.4008, 0.7847, 0.0138], ["B", 0.3038, 0.1844, 0.9817], ["O", 0.647, 0.0739, 0.7099], ["O", 0.8181, 0.6884, 0.7794], ["B", 0.3771, 0.3804, 0.3105], ["O", 0.6997, 0.6882, 0.1129], ["O", 0.4345, 0.5112, 0.6876], ["O", 0.6404, 0.8377, 0.3741], ["B", 0.6661, 0.1717, 0.0182], ["O", 0.8474, 0.3435, 0.0345], ["Ta", 0.8074, 0.0654, 0.4576], ["B", 0.2884, 0.388, 0.9746], ["O", 0.1034, 0.5859, 0.9333], ["O", 0.2515, 0.2803, 0.9848], ["O", 0.2702, 0.4118, 0.3068]]}, "run_times": ["r²SCAN and HSE06 on the channel's crystal in our DFT code (8 atoms): 49 s on 16 vCPUs (AMD EPYC).", "melt, quench and vibrations of the glass with PET-MAD, 6 runs (119 atoms): 3,123 to 4,122 s each on 4 vCPUs (AMD EPYC).", "r²SCAN relaxation of the glass in our DFT code, 6 runs (119 atoms): 272 to 992 s each on 16 vCPUs (AMD EPYC, Intel Xeon).", "levels of the glass in our DFT code, once with HSE06 and twice with dielectric-dependent PBE0, 6 runs (119 atoms): 239 to 774 s each on 16 vCPUs (AMD EPYC, Intel Xeon).", "melt and quench of the insulator on the channel with PET-MAD, 10 runs (246 atoms): 1,328 to 1,884 s each on 16 vCPUs (AMD EPYC).", "r²SCAN relaxation of the stack in our DFT code, 10 runs (246 atoms): 226 to 815 s each on 16 vCPUs (AMD EPYC, Intel Xeon)."]}